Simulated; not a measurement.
{"step": "Rh(cod)(Cp)* → Rh(cod)* + (Cp)*", "abbreviations": {"cod": "1,5-cyclooctadiene, C8H12", "Cp": "cyclopentadienyl, C5H5"}, "face": "Rh(111)", "about": "Part of a network of reactions for the thermal atomic layer deposition of Rh on itself. The slab was cut from the crystal at rev-vdW-DF2's lattice (a = 3.811 Å), and is 6.6 Å thick, with its lowest 50% of atoms held. In rev-vdW-DF2's tests of this slab with Cl, CO and an adatom, a finer k-mesh than the energies' moved an energy of adsorption by up to 0.01 eV (0.6%), a wider cell (where the site was the same) by 0.04 eV (2.1%), and more held layers by 0.06 eV (3.0%), where the percentages are of those energies' mean size. The clean slab has no moment in rev-vdW-DF2, but r²SCAN+rVV10 has a magnetic state that is 3 meV an atom lower, which isn't used.", "method": "Plane-wave PAW DFT in our DFT code. rev-vdW-DF2 made the structures and vibrations, from starts that learned potentials proposed, and r²SCAN+rVV10, optB88-vdW and RPBE are single points on those structures. optB88-vdW is close kin to rev-vdW-DF2, so their agreement shows little, and RPBE has no dispersion, so it binds large fragments too weakly. A star marks what is adsorbed. Each fragment is alone in its cell on a clean face, where a film that grows is crowded and rough. Energies are electronic, with no zero-point energy unless they say so. The slab is Rh100, with its lowest 50 atoms held, in a cell of 1.57 nm² by 27.5 Å, with a dipole correction. Its k-mesh is 2×2 shifted for structures and 3×3 for energies, which are extrapolated from a Gaussian smearing of 0.2 eV. Each energy had a search for lower electronic states. rev-vdW-DF2's also tested for a magnet, and the other methods have spin only where it found one. Wavenumbers are with the slab held still, so by the reduced mass the stretch of a bond to one of its atoms is too low, by up to about half where that atom is much the lighter. Reactants and products are each at their lowest found, and apart, from runs that aren't among those timed here. For a metal complex that any cycle doses, a whole silane, H2, O2, O3 and N2O, that is only among the forms in which it lands from the gas. Free molecules and solids were relaxed in rev-vdW-DF2 too, in cells and meshes of their own, and each method has one cutoff for them and the slab. Atoms count as bonded within 1.22 times the sum of their covalent radii plus 0.1 Å, and hollows of different stacking aren't told apart.", "search": "The learned potential PET-MAD began 32 scans, and refined the lowest, which it also tried at 24 other places. Another learned potential climbed from 32 copies of the lowest tops. DFT tried 4 of the lowest paths, and a lower one may exist. Moves between sites and conformers are taken to be faster than the step. One calculator jumped between all these structures, which is the likely cause of any warning on its trajectory's energy.", "known_errors": ["Against 15 barriers of small molecules on Ru, Rh, Ir and NiAl, derived from measurements (three are those of functionals that match molecular beams, one of them RPBE), the mean absolute error was 0.41 eV (46% of the mean size) in rev-vdW-DF2, 0.50 (55%) in r²SCAN+rVV10, 0.35 (39%) in optB88-vdW and 0.16 (18%) in RPBE. On average rev-vdW-DF2 put the 7 from the gas 0.56 eV (77%) too low, the 5 splittings on the surface 0.29 eV (31%) too low and the 3 recombinations 0.28 eV (22%) too high. In rev-vdW-DF2, 29 differences between them of over 0.2 eV (0.87 on average) were 58% off, and 86% had the right sign. So rev-vdW-DF2 missed our pass mark (0.2 eV and 25%, with differences under 50% off and 85% right in sign). RPBE met it. Trends between faces are barely tested. No measured case had a halogen, a precursor or a large ligand, or was on Mo or a silicide.", "In all 26 whole reactions that were checked against tabulated enthalpies (of metal halides, carbonyls and RuO₄), all four methods put the way from the gaseous precursor to the film too far uphill, by a mean 1.6 to 1.9 eV a molecule (47% to 57% of the mean size). Their spread doesn't show this error, and how it's shared among the steps is unknown.", "A random 162 steps were searched again on PET-MAD alone, about three times as hard and from another seed. In rev-vdW-DF2 its top was over 0.1 eV lower (about 14% of a typical barrier) in 24, and that much higher in 11. Only 10 of the lower ones were converged saddles that lead to the products, and those were at most 0.5 eV lower.", "As a test of the program alone, VASP made r²SCAN+rVV10 single points on the same structures for 1099 steps of smaller fragments without spin. Its barriers differed from our DFT code's by a mean 0.004 eV (0.6% of their mean size), and by at most 0.03."], "outcome": "On the lowest proposed path DFT couldn't converge this step's saddle, so the barrier is only an estimate, which may be too high or too low. The top is no stationary point: DFT relaxed it with its reacting coordinates held where PET-MAD's path was highest, and with springs on any other bond within the adsorbate that was about to part. ", "reaction_energy_eV": {"rev-vdW-DF2": -2.05, "r²SCAN+rVV10": -2.19, "optB88-vdW": -2.1, "RPBE": -1.43, "range": "0.76 eV, 39% of their mean size (0.14 eV without RPBE)", "signs": "agree"}, "in_rev-vdW-DF2": {"apart": {"Rh(cod)(Cp)*": "C to 1 Rh (×5)", "Rh(cod)*": "Rh to 3 Rh", "(Cp)*": "C to 1 Rh (×5)"}, "at_the_top": {"bonds_to_the_slab_Å": {"C22–Rh(s)": [2.11], "C24–Rh(s)": [2.23], "C26–Rh(s)": [2.18], "C28–Rh(s)": [2.19], "C30–Rh(s)": [2.24]}, "own_bonds_Å": {"Rh1–C2": 2.11, "Rh1–C4": 2.1, "C2–C4": 1.43, "C4–C6": 1.51, "C6–C9": 1.54, "Rh1–C12": 2.12, "C9–C12": 1.52, "Rh1–C14": 2.11, "C12–C14": 1.42, "C14–C16": 1.51, "C2–C19": 1.52, "C16–C19": 1.54, "C22–C24": 1.48, "C24–C26": 1.44, "C26–C28": 1.48, "Rh1–C30": 2.36, "C22–C30": 1.48, "C28–C30": 1.45, "Rh1–H31": 2.01}, "bader_charge_e": 0.16, "bader_charges_e": {"Rh1": 0.39, "C2": -0.06, "C4": -0.06, "C6": 0.04, "C9": 0.05, "C12": -0.07, "C14": -0.09, "C16": 0.06, "C19": 0.05, "C22": -0.08, "C24": -0.09, "C26": -0.09, "C28": -0.11, "C30": -0.22}, "work_function_eV": {"clean": 5.42, "with_it": 3.81}, "d_band_centre_of_the_bonded_atoms_when_clean_eV": -1.77, "largest_move_of_a_slab_atom_Å": 0.19, "wavenumbers_cm-1": "22 30 34 48 58 65 112 150 162 173 185 242 255 296 322 329 360 375 381 447 462 488 534 541 587 666 669 731 738 759 762 766 772 792 802 814 823 858 861 872 879 914 927 931 958 966 971 981 989 998 1027 1054 1067 1140 1149 1167 1192 1195 1210 1217 1240 1267 1276 1286 1304 1311 1317 1342 1347 1352 1386 1423 1433 1439 1456 1464 2549 2832 2907 2913 2925 2950 2959 2964 2982 2989 2993 3011 3015 3025 3040 3080 3093", "structure_Å": "Rh1 0.00 0.00 3.98; C2 -1.78 -0.79 4.80; H3 -2.57 -0.04 4.67; C4 -1.40 -1.52 3.63; H5 -1.95 -1.31 2.70; C6 -0.69 -2.85 3.61; H7 -0.30 -2.98 2.58; H8 -1.41 -3.68 3.76; C9 0.49 -2.94 4.60; H10 1.23 -3.65 4.21; H11 0.16 -3.32 5.57; C12 1.16 -1.59 4.79; H13 2.14 -1.47 4.32; C14 0.81 -0.67 5.81; H15 1.58 0.07 6.09; C16 -0.28 -0.88 6.84; H17 0.05 -1.60 7.61; H18 -0.43 0.07 7.36; C19 -1.61 -1.33 6.21; H20 -2.44 -0.99 6.83; H21 -1.67 -2.43 6.18; C22 -2.16 1.85 2.11; H23 -2.98 1.35 2.64; C24 -2.00 3.31 2.19; H25 -2.79 3.96 2.56; C26 -0.60 3.65 2.23; H27 -0.20 4.57 2.64; C28 0.17 2.40 2.18; H29 1.21 2.33 2.54; C30 -0.78 1.31 2.17; H31 -0.52 0.21 2.06; Rh(s) -2.64 1.59 0.07; Rh(s) -1.28 3.97 0.18; Rh(s) 0.10 1.61 0.14"}}, "notes": ["Rh(cod)(Cp)* is taken as it lands from the gas, with no full bond from its Rh to the slab. A form with one may be much lower, and may be the one in which it lands on another face.", "Whatever has over nine atoms other than H is in a wider cell than the rest. Each energy is taken against its own cell's clean slab.", "In RPBE the reactant lies above the free molecule at this structure, so that method's rates here mean little."], "run_times": ["a search for a fragment's poses with the learned potential PET-MAD (131 atoms): 1,422 s on 16 vCPUs (AMD EPYC).", "a search for a step's saddles with the learned potential PET-MAD (131 atoms): 4,294 s on 16 vCPUs (AMD EPYC).", "rev-vdW-DF2 search for a saddle and its ends in our DFT code, with the learned potential PET-MAD choosing the steps (131 atoms): 8,590 s on 16 vCPUs (AMD EPYC).", "rev-vdW-DF2 relaxation of a slab in our DFT code (100 atoms): 59 s on 16 vCPUs (AMD EPYC).", "rev-vdW-DF2 single point on a slab in our DFT code, with a search for lower electronic states, 3 runs (100 to 131 atoms): 39 to 1,457 s each on 16 vCPUs (AMD EPYC).", "r²SCAN+rVV10 single point on a slab in our DFT code, with a search for lower electronic states, 2 runs (100 to 131 atoms): 298 to 588 s each on 16 vCPUs (AMD EPYC).", "optB88-vdW single point on a slab in our DFT code, with a search for lower electronic states, 2 runs (100 to 131 atoms): 86 to 218 s each on 16 vCPUs (AMD EPYC).", "RPBE single point on a slab in our DFT code, with a search for lower electronic states, 2 runs (100 to 131 atoms): 68 to 156 s each on 16 vCPUs (AMD EPYC).", "searches for saddles and their ends with a learned potential, and not DFT (131 atoms): 22 s on one shared H100.", "rev-vdW-DF2 force constants of an adsorbate by finite differences in our DFT code, 6 runs (131 atoms): 1,847 to 2,706 s each on 16 vCPUs (AMD EPYC)."]}